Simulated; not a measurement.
{"formula": "BiAm3Sn4O14", "space_group": "R-3m", "property": "orbital make-up of the electronic states", "method": {"name": "r²SCAN, with Löwdin's projections of the states", "program": "our DFT code", "known_error": "In our tests on 61 crystals, our DFT code and VASP agreed within 0.05 eV on a centre and 1 point on a share nine times in ten, but another choice of orbitals often changes a share by 10 to 60% of itself, and typically moves a centre by 0.1 eV, or by 0.3 for an early metal's d and 0.7 for a metal's p."}, "notes": ["Our DFT code projects the states on free atoms' orbitals, made orthogonal by Löwdin's method, and our own script averages over energy, so counts and shares are approximate.", "A shell's centre is the mean energy of the middle 80% of its filled states, over all its element's atoms, and its marks are the means around their 10% and 90% points. Its count includes its share of the bonds, so a formally empty shell has one too.", "What a shell has below the lowest energy that is counted, as in the 2s bands of N, O and F, is left out, so its count can be short.", "Energies are from the valence-band top, and states are counted down to −12 eV, or −17 for Bi 6s and Sn 5s. A shell may have gaps between its marks, so its centre is a mean and needn't be a level. Weight in a distant band can pull a mark far out, and the centre too.", "In reality the 5f states of Am are much changed by spin–orbit coupling and by correlation, which are left out, so their figures are only a rough guide.", "The shares of the highest filled and the lowest empty state are means over any states that are degenerate with them. Those within 0.3 eV can differ, since a flatter band nearby can outweigh that state.", "The rest of the states lies in shells that aren't named, such as most elements' outer s, or in no orbital, as between the atoms. Most metals' empty p shells aren't projected on, so their neighbours' counts and shares take in part of that weight.", "The d shell of Am is wide enough to take in part of the neighbours' states, so its weight in the filled states can be too high.", "These states are calculated without spin–orbit coupling, which would split Bi 6p and Sn 5p.", "The remaining notes are on the crystal's structure and ground state.", "Nearly all the compounds of Am from which the hull is built are copies of like elements' compounds, so a missing competing phase is likelier than usual.", "A partly filled 5f shell has several states in r²SCAN, and a calculation can end in one that is up to 0.1 eV per atom above the lowest, with another gap and another ranking of the magnetic orders. In our tests against measurement, r²SCAN bound trivalent americium too weakly, by about 0.8 eV for each Am atom, and tetravalent by 0.4. So it can make americium divalent where it really isn't.", "The ground state's moments on americium are the spins alone, without the orbital moments that spin–orbit coupling brings. In trivalent americium, the usual kind, the orbital moment cancels the spin, so americium may really have no moment.", "r²SCAN puts the filled 5f levels of americium too high and the empty ones too low, so the real gap may be much wider than r²SCAN's, as it was by 1.5 to 2 eV in our tests of three dioxides.", "r²SCAN can choose the wrong magnetic order, or give one to a crystal that really has none."], "caution": "The crystal's structure or ground state is in some doubt; see the notes after the results.", "structure": {"cell": {"a": 7.49, "c": 18.314}, "sites": [["Bi", "3a", 0, 0, 0], ["Am", "9d", 0.5, 0, 0.5], ["Sn", "3b", 0, 0, 0.5], ["Sn", "9e", 0.5, 0, 0], ["O", "6c", 0, 0, 0.1263], ["O", "18h", 0.1379, 0.8621, 0.6943], ["O", "18h", 0.1389, 0.8611, 0.4445]], "relaxed_in": "r²SCAN", "starting_structure": "a guess, made by putting other elements into another crystal's structure, with its cell estimated from like compounds, by learned potentials and a fit to DFT's volumes"}, "values": {"filled_shells": {"Bi 6s": {"electrons_per_atom": 1.8, "centre_eV": -9.81, "lower_mark_eV": -11.4, "upper_mark_eV": -2.5}, "Bi 6p": {"electrons_per_atom": 1.2, "centre_eV": -5.59, "lower_mark_eV": -6.6, "upper_mark_eV": -4.0}, "Am 6d": {"electrons_per_atom": 1.1, "centre_eV": -4.79, "lower_mark_eV": -7.1, "upper_mark_eV": -3.0}, "Am 5f": {"electrons_per_atom": 6.2, "centre_eV": -0.91, "lower_mark_eV": -2.5, "upper_mark_eV": -0.3}, "Sn 5s": {"electrons_per_atom": 0.6, "centre_eV": -8.17, "lower_mark_eV": -9.1, "upper_mark_eV": -5.6}, "Sn 5p": {"electrons_per_atom": 0.9, "centre_eV": -5.69, "lower_mark_eV": -7.1, "upper_mark_eV": -4.0}, "O 2p": {"electrons_per_atom": 4.9, "centre_eV": -4.25, "lower_mark_eV": -6.9, "upper_mark_eV": -2.7}}, "shares_within_0.3_eV_of_the_valence_band_top_percent": {"Am 5f": 83, "O 2p": 13, "Am 6d": 2, "the rest": 2}, "shares_within_0.3_eV_of_the_conduction_band_bottom_percent": {"Am 5f": 84, "O 2p": 11, "Am 6d": 1, "Sn 5p": 1, "the rest": 3}, "shares_of_the_highest_filled_state_percent": {"Am 5f": 80, "O 2p": 18, "the rest": 2}, "shares_of_the_lowest_empty_state_percent": {"Am 5f": 90, "O 2p": 3, "Sn 5p": 2, "the rest": 5}, "other_spins_edge_below_the_valence_band_top_eV": 2.27, "other_spins_edge_above_the_conduction_band_bottom_eV": 1.08, "top_and_bottom_have_opposite_spins": false}, "ground_state": {"method": "r²SCAN", "program": "our DFT code", "energy_above_hull_meV_per_atom": 6, "magnetic_order": "ferromagnetic", "kind_of_order_is_decided_in_this_method": false}, "notes_on_the_results": {"notes": ["The remaining notes are on the crystal's structure and ground state.", "The magnetic order is undecided, since the lowest states are too close to rank with confidence.", "The gap depends on the order: in r²SCAN and on the same k-points, another state, with opposed spins and no net moment, has a gap that is 0.12 eV wider."]}, "run_times": {"this_property": ["Our DFT code, r²SCAN single point with density of states (22 atoms, 5×5×5 k-mesh, 9×9×9 k-mesh for the density of states, spin-polarised): 90 s on 16 vCPUs (Intel Xeon)."]}}